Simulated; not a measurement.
{"material": "amorphous SiO₂/largely crystalline HfO₂ with an oxide layer of 50% Ca and 50% Ga", "family": "dipole layers between amorphous silica and largely crystalline hafnia", "design": {"dopant": "Ca", "codopant": "Ga", "share": 50}, "added_cations_1e14_per_cm2": {"Ca": 3.63, "Ga": 3.63}, "method": "Learned potentials made this structure. NEP89 quenched the two films, and PET-MAD relaxed them, and then, with every mass set to 25 u, melted the middle of the stack at 5000 K, held it at 3200 K for 4.5 ps, cooled it to 1400 K in 9 ps and then to 100 K, and relaxed it. r²SCAN at 500 eV (PAW, Γ point, dipole correction) then relaxed it for up to 12 steps, towards 0.12 eV/Å. Atoms tagged 0 stayed where the potentials put them, and those tagged 2 moved as one body. The undoped stacks' and crystalline oxides' values were calculated beforehand in the DFT code, with the same PAW files. A threshold shift is the vacuum step of a blank, which is the same stack with a layer of HfO₂, less this stack's.", "check_against_measurements": "This method missed its check: for six elements, differences between mean shifts were 0.32 V off, where 0.25 was allowed and predicting no change gives 0.44. That supports a large change's direction, and not its size. The other quantities are unchecked. No measured shift was compared for Ca. No measured shift was compared for Ga.", "limits": "There is no silicon channel, gate metal or fixed charge, and the layer was put at the interface by hand. The potentials have no explicit long-range electrostatics. PET-MAD's energies favour large dipoles more than r²SCAN's do, so it probably exaggerates differences between layers. The slab's free faces can set its gap. The melt's height is fixed by an assumed volume for each oxide, which the added thickness mostly repeats.", "note": "This is one small glass. Its step scatters from glass to glass by 0.6 to 1.2 V, depending on the layer, so only the mean of many is a prediction. A state's shares are as the DFT code divides it among the atoms, and another division would give other shares.", "zero_of_the_shifts": "The blank only adds HfO₂ to HfO₂, which should shift nothing, yet its vacuum step lies 0.26 ± 0.05 V from that of the stack with no layer, for an unknown cause. So the zero of these shifts is unsure by about that much, and those from the blank were mostly more negative than the measured ones.", "threshold_shift_of_all_cells_V": {"mean": -0.454, "standard_error": 0.081, "cells": 127, "mean_from_the_stack_with_no_layer": -0.193}, "r2SCAN": {"vacuum_step_hafnia_less_silica_eV": -0.881, "slab_gap_eV": 3.326, "highest_filled_state_shares": {"Si": 0.0, "O": 0.94, "Hf": 0.01, "Ga": 0.03, "Ca": 0.02}, "lowest_empty_state_shares": {"Si": 0.03, "O": 0.45, "Hf": 0.41, "Ga": 0.09, "Ca": 0.01}, "threshold_shift_V": -1.202, "largest_force_left_eV_per_angstrom": 0.248, "dopants": {"Ca": {"effective_coordination_number": 4.72, "oxygen_bond_angstrom": 2.394, "share_of_its_oxygens_on_Si": 0.67, "share_of_its_oxygens_on_Hf": 0.38}, "Ga": {"effective_coordination_number": 3.79, "oxygen_bond_angstrom": 1.854, "share_of_its_oxygens_on_Si": 0.53, "share_of_its_oxygens_on_Hf": 0.4}}, "Si_O_Si_bridges": 40, "oxygens_on_one_Si": 16, "O_O_bonds": 0}, "structure_from_the_learned_potentials": {"cell_angstrom": [10.5, 10.5, 29.0], "elements": "Si Si Si O O Si O Si O O O O O Si O Si O Si O O O Si O O Si O O O O O Si Si Si O Si Si O Si O O O O Si O Si O O O O O Si Si O O O Si Si O O O Si O O Si O O O O O O O O Hf O O O Hf O O O O O O O O O O O Hf Hf O O O O Hf O Hf Hf Hf Hf Hf O O O O Hf O Hf O Hf Hf O O O O Hf O O Hf O Hf Hf Hf O O Hf Hf O Hf Hf O O O O Hf O O O O O O O O O Ga Ca Ga O O O Ga Ga O Ca Ca O O O O O O Ca", "tags": "100000100111101010100010000011111100110000011010001111111110111101101000122212212212222111111221112121211212122211211122211221112212212111221221111111111111111111", "positions_angstrom": [[2.928, 5.197, 11.541], [4.351, 6.326, 9.072], [2.448, 8.462, 8.223], [2.838, 4.144, 6.383], [7.627, 9.33, 5.526], [5.653, 1.527, 7.973], [5.137, 0.835, 9.375], [7.677, 0.293, 6.22], [6.146, 0.677, 6.653], [5.733, 2.069, 15.465], [8.685, 7.24, 16.992], [3.791, 6.178, 10.579], [5.41, 9.482, 13.369], [7.079, 5.138, 6.326], [8.148, 9.856, 11.946], [1.261, 4.443, 6.633], [1.875, 4.445, 10.62], [0.442, 7.311, 6.574], [4.688, 9.224, 10.876], [1.574, 8.473, 6.84], [0.241, 3.421, 5.832], [9.214, 2.897, 6.148], [7.216, 4.052, 11.377], [8.537, 1.519, 5.489], [8.112, 7.9, 6.156], [5.745, 7.101, 8.914], [7.882, 7.853, 7.777], [10.353, 6.924, 8.025], [7.755, 3.703, 14.877], [0.767, 2.266, 9.881], [0.035, 7.78, 9.545], [9.268, 10.196, 10.862], [8.42, 5.076, 11.121], [9.733, 4.391, 10.374], [7.291, 6.694, 8.766], [4.309, 4.074, 7.062], [5.113, 7.033, 12.654], [8.653, 8.736, 16.408], [3.362, 9.729, 8.571], [4.557, 2.524, 7.374], [8.149, 4.062, 5.764], [8.451, 0.153, 7.638], [8.473, 1.536, 8.506], [9.409, 8.906, 9.87], [3.97, 10.316, 9.929], [7.405, 5.312, 7.917], [1.374, 8.649, 9.371], [3.285, 7.091, 8.138], [7.002, 2.208, 8.576], [9.685, 7.836, 5.721], [4.532, 8.469, 12.357], [7.281, 2.142, 15.007], [0.542, 7.144, 11.003], [2.131, 6.04, 12.674], [10.161, 9.401, 16.451], [1.376, 1.299, 11.045], [1.515, 7.527, 12.343], [8.708, 1.04, 10.042], [0.23, 0.193, 11.417], [4.376, 4.826, 8.496], [3.313, 2.605, 12.934], [8.068, 6.396, 10.146], [3.802, 4.114, 12.39], [0.646, 3.89, 9.749], [0.984, 4.418, 8.253], [2.741, 0.586, 10.59], [2.817, 8.524, 12.439], [9.368, 2.627, 7.746], [7.963, 8.852, 14.945], [7.318, 6.586, 5.591], [1.026, 5.926, 5.995], [5.529, 4.662, 6.136], [1.346, 10.486, 19.466], [3.77, 6.482, 21.688], [6.257, 1.236, 23.447], [3.77, 9.982, 21.69], [3.947, 2.883, 19.179], [6.299, 6.483, 21.491], [1.052, 6.478, 21.512], [10.305, 4.85, 19.884], [6.256, 4.734, 23.445], [3.457, 1.229, 23.508], [4.406, 4.934, 15.477], [8.697, 8.23, 23.511], [1.011, 4.729, 23.468], [6.257, 8.239, 23.441], [9.026, 2.976, 21.696], [5.015, 1.356, 19.889], [6.441, 9.8, 19.183], [4.028, 8.202, 17.669], [3.365, 6.661, 18.794], [10.346, 5.326, 15.172], [8.344, 1.625, 16.14], [6.299, 9.99, 21.487], [2.308, 6.48, 23.091], [0.124, 2.435, 15.006], [1.635, 6.174, 19.509], [7.094, 3.23, 19.38], [10.144, 1.227, 21.991], [9.041, 0.934, 17.876], [7.55, 9.981, 23.075], [10.383, 8.057, 19.873], [1.053, 9.981, 21.51], [5.585, 6.987, 17.453], [3.038, 2.558, 14.538], [2.308, 2.978, 23.091], [7.943, 9.73, 17.559], [10.141, 4.727, 21.993], [7.506, 7.923, 19.406], [7.549, 6.48, 23.078], [2.308, 9.98, 23.092], [9.026, 9.978, 21.694], [5.018, 8.331, 19.832], [2.315, 1.648, 19.58], [6.301, 2.979, 21.488], [0.618, 3.085, 19.135], [5.811, 3.219, 17.94], [5.123, 4.566, 19.895], [7.549, 2.977, 23.077], [3.457, 8.23, 23.507], [4.888, 4.732, 21.972], [9.576, 3.659, 16.016], [5.952, 6.476, 19.284], [1.054, 2.974, 21.509], [3.772, 2.981, 21.692], [9.162, 6.74, 18.873], [1.748, 1.979, 16.043], [2.181, 9.257, 18.216], [4.887, 8.234, 21.969], [4.889, 1.232, 21.971], [5.17, 9.857, 17.683], [1.012, 8.231, 23.468], [8.695, 4.727, 23.509], [0.439, 7.782, 13.533], [10.142, 8.23, 21.993], [2.316, 4.248, 19.405], [2.745, 7.837, 16.099], [9.038, 3.057, 18.178], [1.013, 1.231, 23.468], [8.699, 1.226, 23.51], [10.177, 1.178, 19.872], [9.027, 6.479, 21.699], [3.456, 4.731, 23.506], [7.654, 5.231, 19.167], [4.836, 3.439, 16.314], [2.118, 5.655, 16.148], [7.288, 9.807, 13.556], [3.401, 2.613, 17.225], [8.75, 5.737, 12.578], [2.276, 0.109, 15.612], [9.953, 6.282, 13.739], [1.48, 9.152, 16.388], [7.338, 1.191, 13.687], [6.574, 1.915, 11.481], [4.353, 0.459, 14.697], [0.568, 6.38, 17.914], [1.856, 2.21, 12.296], [0.618, 1.095, 17.695], [7.543, 1.163, 19.231], [0.889, 3.66, 17.157], [4.553, 1.655, 12.614], [5.783, 5.256, 13.679]]}, "structure_after_r2SCAN": {"cell_angstrom": [10.5, 10.5, 29.0], "elements": "Si Si Si O O Si O Si O O O O O Si O Si O Si O O O Si O O Si O O O O O Si Si Si O Si Si O Si O O O O Si O Si O O O O O Si Si O O O Si Si O O O Si O O Si O O O O O O O O Hf O O O Hf O O O O O O O O O O O Hf Hf O O O O Hf O Hf Hf Hf Hf Hf O O O O Hf O Hf O Hf Hf O O O O Hf O O Hf O Hf Hf Hf O O Hf Hf O Hf Hf O O O O Hf O O O O O O O O O Ga Ca Ga O O O Ga Ga O Ca Ca O O O O O O Ca", "tags": "100000100111101010100010000011111100110000011010001111111110111101101000122212212212222111111221112121211212122211211122211221112212212111221221111111111111111111", "positions_angstrom": [[2.892, 5.257, 11.525], [4.351, 6.326, 9.072], [2.448, 8.462, 8.223], [2.838, 4.144, 6.383], [7.627, 9.33, 5.526], [5.653, 1.527, 7.973], [5.117, 0.868, 9.358], [7.677, 0.293, 6.22], [6.146, 0.677, 6.653], [5.769, 2.149, 15.116], [8.565, 7.332, 16.678], [3.737, 6.234, 10.554], [5.347, 9.515, 13.367], [7.079, 5.138, 6.326], [8.176, 9.628, 11.784], [1.261, 4.443, 6.633], [1.804, 4.534, 10.629], [0.442, 7.311, 6.574], [4.667, 9.314, 10.866], [1.574, 8.473, 6.84], [0.241, 3.421, 5.832], [9.214, 2.897, 6.148], [7.143, 4.241, 11.298], [8.537, 1.519, 5.489], [8.112, 7.9, 6.156], [5.745, 7.101, 8.914], [7.882, 7.853, 7.777], [10.353, 6.924, 8.025], [7.693, 3.781, 14.371], [0.666, 2.339, 9.89], [0.038, 7.77, 9.53], [9.278, 10.18, 10.785], [8.388, 5.241, 11.144], [9.691, 4.491, 10.424], [7.291, 6.694, 8.766], [4.309, 4.074, 7.062], [5.156, 7.12, 12.502], [8.625, 8.801, 16.07], [3.362, 9.729, 8.571], [4.557, 2.524, 7.374], [8.149, 4.062, 5.764], [8.451, 0.153, 7.638], [8.473, 1.536, 8.506], [9.489, 8.99, 9.703], [3.931, 10.375, 9.917], [7.405, 5.312, 7.917], [1.433, 8.56, 9.418], [3.285, 7.091, 8.138], [7.002, 2.208, 8.576], [9.685, 7.836, 5.721], [4.479, 8.52, 12.305], [7.285, 2.218, 14.587], [0.448, 7.154, 11.024], [2.123, 6.091, 12.703], [10.113, 9.425, 16.065], [1.318, 1.342, 11.001], [1.452, 7.564, 12.326], [8.674, 1.051, 10.043], [0.194, 0.224, 11.395], [4.376, 4.826, 8.496], [3.408, 2.603, 12.71], [8.145, 6.517, 10.096], [3.827, 4.145, 12.233], [0.584, 3.964, 9.769], [0.984, 4.418, 8.253], [2.64, 0.625, 10.457], [2.782, 8.533, 12.357], [9.368, 2.627, 7.746], [8.146, 8.589, 14.469], [7.318, 6.586, 5.591], [1.026, 5.926, 5.995], [5.529, 4.662, 6.136], [1.212, 10.673, 18.954], [3.664, 6.763, 21.188], [6.151, 1.517, 22.947], [3.664, 10.262, 21.19], [3.825, 3.103, 18.706], [6.194, 6.763, 20.99], [0.947, 6.759, 21.011], [10.208, 5.127, 19.392], [6.15, 5.014, 22.944], [3.352, 1.509, 23.008], [4.34, 5.073, 15.056], [8.591, 8.511, 23.01], [0.906, 5.01, 22.967], [6.151, 8.519, 22.94], [8.921, 3.256, 21.196], [4.904, 1.597, 19.399], [6.326, 10.017, 18.674], [3.96, 8.376, 17.197], [3.43, 6.81, 18.352], [10.064, 5.674, 14.874], [8.436, 1.785, 15.651], [6.193, 10.27, 20.986], [2.203, 6.76, 22.591], [0.177, 2.801, 14.464], [1.657, 6.396, 19.026], [6.97, 3.47, 18.891], [10.038, 1.508, 21.491], [8.928, 1.152, 17.455], [7.444, 10.261, 22.575], [10.25, 8.449, 19.384], [0.948, 10.261, 21.01], [5.588, 7.273, 16.962], [3.205, 2.582, 14.32], [2.203, 3.258, 22.59], [7.816, 9.922, 16.967], [10.036, 5.008, 21.493], [7.411, 8.193, 18.96], [7.444, 6.761, 22.578], [2.203, 10.26, 22.591], [8.92, 10.259, 21.194], [4.902, 8.612, 19.321], [2.165, 1.863, 19.1], [6.196, 3.259, 20.988], [0.499, 3.322, 18.689], [5.692, 3.447, 17.46], [5.024, 4.802, 19.404], [7.444, 3.257, 22.577], [3.351, 8.51, 23.007], [4.782, 5.012, 21.471], [9.522, 3.904, 15.529], [5.853, 6.699, 18.793], [0.948, 3.254, 21.008], [3.666, 3.261, 21.192], [9.107, 6.959, 18.548], [1.634, 2.118, 15.617], [2.121, 9.411, 17.772], [4.781, 8.514, 21.469], [4.784, 1.512, 21.471], [5.05, 10.086, 17.1], [0.907, 8.512, 22.968], [8.59, 5.007, 23.008], [0.429, 7.986, 13.493], [10.037, 8.51, 21.493], [2.218, 4.468, 18.917], [2.741, 7.997, 15.607], [8.9, 3.266, 17.715], [0.908, 1.512, 22.968], [8.594, 1.507, 23.009], [10.054, 1.437, 19.38], [8.921, 6.76, 21.198], [3.35, 5.012, 23.006], [7.547, 5.461, 18.748], [4.693, 3.514, 15.802], [2.061, 5.851, 15.377], [7.204, 9.773, 13.289], [3.304, 2.692, 16.8], [8.501, 6.026, 12.563], [2.125, 0.238, 15.184], [9.425, 6.982, 13.787], [1.407, 9.236, 15.922], [7.358, 1.158, 13.349], [6.558, 2.077, 11.227], [4.366, 0.433, 14.849], [0.564, 6.687, 17.501], [1.896, 2.233, 12.208], [0.486, 1.21, 17.196], [7.402, 1.343, 18.75], [0.792, 3.814, 16.721], [4.606, 1.682, 12.254], [5.953, 5.324, 13.361]]}, "run_times": ["melt and quench of 2 cells with the learned potential PET-MAD, 64 runs (162 atoms): 1,924 to 5,153 s each on 4 vCPUs (AMD EPYC, Intel Xeon).", "r²SCAN relaxation, 127 runs (162 atoms): 104 to 951 s each on 16 vCPUs (AMD EPYC, Intel Xeon).", "HSE06 single point, 4 runs (162 atoms): 453 to 1,264 s each on 16 vCPUs (AMD EPYC, Intel Xeon)."]}